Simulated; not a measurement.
{"material": "amorphous SiO₂/largely crystalline HfO₂ with an oxide layer of 75% Th and 25% Ge", "family": "dipole layers between amorphous silica and largely crystalline hafnia", "design": {"dopant": "Ge", "codopant": "Th", "share": 75}, "added_cations_1e14_per_cm2": {"Ge": 1.81, "Th": 5.44}, "method": "Learned potentials made this structure. NEP89 quenched the two films, and PET-MAD relaxed them, and then, with every mass set to 25 u, melted the middle of the stack at 5000 K, held it at 3200 K for 4.5 ps, cooled it to 1400 K in 9 ps and then to 100 K, and relaxed it. r²SCAN at 500 eV (PAW, Γ point, dipole correction) then relaxed it for up to 12 steps, towards 0.12 eV/Å. Atoms tagged 0 stayed where the potentials put them, and those tagged 2 moved as one body. The undoped stacks' and crystalline oxides' values were calculated beforehand in the DFT code, with the same PAW files. A threshold shift is the vacuum step of a blank, which is the same stack with a layer of HfO₂, less this stack's.", "check_against_measurements": "This method missed its check: for six elements, differences between mean shifts were 0.32 V off, where 0.25 was allowed and predicting no change gives 0.44. That supports a large change's direction, and not its size. The other quantities are unchecked. No measured shift was compared for Ge. No measured shift was compared for Th.", "limits": "There is no silicon channel, gate metal or fixed charge, and the layer was put at the interface by hand. The potentials have no explicit long-range electrostatics. PET-MAD's energies favour large dipoles more than r²SCAN's do, so it probably exaggerates differences between layers. The slab's free faces can set its gap. The melt's height is fixed by an assumed volume for each oxide, which the added thickness mostly repeats.", "note": "This is one small glass. Its step scatters from glass to glass by 0.6 to 1.2 V, depending on the layer, so only the mean of many is a prediction. A state's shares are as the DFT code divides it among the atoms, and another division would give other shares.", "zero_of_the_shifts": "The blank only adds HfO₂ to HfO₂, which should shift nothing, yet its vacuum step lies 0.26 ± 0.05 V from that of the stack with no layer, for an unknown cause. So the zero of these shifts is unsure by about that much, and those from the blank were mostly more negative than the measured ones.", "threshold_shift_of_all_cells_V": {"mean": -0.305, "standard_error": 0.062, "cells": 126, "mean_from_the_stack_with_no_layer": -0.036}, "r2SCAN": {"vacuum_step_hafnia_less_silica_eV": -1.093, "slab_gap_eV": 3.986, "highest_filled_state_shares": {"O": 0.94, "Si": 0.0, "Hf": 0.06, "Th": 0.0, "Ge": 0.0}, "lowest_empty_state_shares": {"O": 0.48, "Si": 0.03, "Hf": 0.37, "Th": 0.05, "Ge": 0.07}, "threshold_shift_V": -0.009, "largest_force_left_eV_per_angstrom": 0.118, "dopants": {"Ge": {"effective_coordination_number": 3.94, "oxygen_bond_angstrom": 1.755, "share_of_its_oxygens_on_Si": 0.5, "share_of_its_oxygens_on_Hf": 0.38}, "Th": {"effective_coordination_number": 5.34, "oxygen_bond_angstrom": 2.313, "share_of_its_oxygens_on_Si": 0.54, "share_of_its_oxygens_on_Hf": 0.5}}, "Si_O_Si_bridges": 38, "oxygens_on_one_Si": 20, "O_O_bonds": 0}, "structure_from_the_learned_potentials": {"cell_angstrom": [10.5, 10.5, 30.0], "elements": "O Si O Si O O Si Si O Si O Si O O O O Si O O O O Si Si O O O Si O O O O O Si O O O O Si O O O O Si O O Si Si Si O O O Si O O Si O O O O O O Si Si O O O O O Si Si Si Si O O O O O Hf O Hf O Hf O O O O Hf O O O Hf O O O Hf Hf O O O O O Hf O O O Hf O O O O O Hf Hf Hf Hf Hf Hf O O Hf O O O O Hf Hf O Hf O O Hf O Hf O O O O Hf Hf Hf O O O O Th Ge O O O Th O Ge Th O Th Th O O O O O Th O O O O O O", "tags": "110001111000001110101000011001101010100010010100000011001001111111111100121211121111221212211211111221221222122112122122212212122222111122121211111111111111111111111111", "positions_angstrom": [[2.516, 0.163, 13.192], [6.844, 2.264, 11.415], [5.775, 4.204, 5.735], [0.482, 7.724, 6.378], [7.397, 4.171, 7.745], [2.544, 3.624, 10.143], [5.598, 10.03, 11.13], [4.46, 8.845, 15.633], [6.477, 3.515, 12.368], [7.151, 4.893, 6.298], [1.87, 5.605, 8.614], [2.647, 4.184, 8.624], [4.549, 8.046, 6.636], [10.038, 4.964, 7.61], [6.87, 2.609, 9.842], [8.655, 4.702, 13.3], [5.21, 6.237, 10.092], [0.224, 9.252, 5.834], [8.076, 8.022, 10.167], [6.677, 8.81, 7.749], [6.282, 1.312, 16.417], [1.114, 0.074, 6.286], [10.056, 5.0, 5.978], [2.691, 8.866, 8.539], [0.391, 0.531, 7.655], [0.213, 6.086, 12.808], [3.445, 4.185, 11.386], [0.072, 7.45, 7.954], [1.223, 1.496, 5.505], [10.232, 6.034, 10.12], [0.104, 0.814, 12.426], [8.544, 4.627, 5.474], [3.116, 8.622, 10.107], [0.797, 4.043, 5.498], [3.738, 2.974, 12.395], [3.434, 2.932, 5.789], [6.629, 10.15, 9.898], [5.918, 7.465, 7.267], [4.088, 4.281, 7.888], [10.306, 6.548, 5.496], [0.643, 3.828, 14.021], [8.363, 1.619, 7.84], [0.286, 5.98, 8.634], [10.258, 3.389, 11.65], [2.669, 10.062, 6.34], [7.07, 4.468, 13.576], [9.507, 0.617, 8.462], [7.537, 9.067, 9.095], [5.611, 6.534, 8.559], [2.092, 7.518, 6.326], [8.942, 9.605, 8.567], [4.738, 3.371, 6.692], [8.264, 1.69, 11.886], [9.914, 1.236, 9.931], [7.131, 2.637, 8.229], [1.788, 3.089, 7.752], [5.996, 8.908, 12.237], [5.706, 2.26, 7.462], [6.842, 6.506, 6.33], [6.312, 5.952, 13.604], [5.753, 1.044, 11.814], [9.825, 1.815, 11.45], [1.065, 4.52, 15.415], [6.481, 6.396, 11.053], [4.684, 4.772, 10.474], [4.073, 7.344, 10.408], [4.066, 9.87, 10.626], [1.821, 8.347, 11.034], [0.938, 10.451, 13.538], [10.209, 4.497, 12.859], [1.808, 2.898, 6.114], [3.081, 8.616, 6.974], [1.337, 7.651, 15.363], [1.938, 9.025, 24.522], [5.475, 0.196, 20.882], [5.439, 9.023, 24.518], [8.039, 4.542, 18.304], [10.473, 6.602, 20.403], [0.235, 5.862, 18.589], [3.69, 2.625, 24.084], [3.294, 5.523, 18.453], [3.453, 3.968, 17.084], [8.993, 2.72, 16.828], [0.704, 0.367, 15.076], [3.692, 4.095, 22.693], [7.191, 4.094, 22.702], [5.946, 6.532, 16.871], [1.948, 6.582, 24.466], [5.124, 8.137, 20.73], [0.188, 4.098, 22.705], [7.188, 2.621, 24.089], [3.02, 7.923, 19.621], [7.499, 10.253, 18.548], [8.938, 6.581, 24.473], [3.714, 6.26, 20.301], [7.095, 3.103, 16.876], [1.988, 0.253, 20.754], [5.696, 5.336, 20.772], [1.878, 5.682, 20.897], [1.942, 3.774, 24.514], [7.193, 1.368, 22.502], [3.745, 9.769, 20.001], [3.697, 6.623, 22.508], [0.181, 1.372, 22.507], [8.65, 7.925, 20.158], [5.442, 5.212, 22.99], [0.186, 9.343, 22.708], [7.192, 6.621, 22.511], [8.794, 5.399, 20.867], [3.687, 9.343, 22.701], [8.937, 3.772, 24.522], [7.213, 1.008, 20.271], [0.215, 1.429, 20.365], [3.69, 7.874, 24.095], [9.467, 9.329, 18.869], [0.188, 7.876, 24.102], [8.939, 5.213, 22.998], [9.038, 0.072, 20.766], [5.44, 1.329, 24.454], [7.189, 7.873, 24.098], [3.688, 1.368, 22.502], [0.538, 8.301, 19.588], [7.191, 9.34, 22.704], [5.44, 6.579, 24.468], [10.068, 4.045, 17.899], [0.187, 2.625, 24.092], [7.643, 6.701, 15.952], [5.44, 10.457, 22.985], [0.191, 6.624, 22.516], [8.937, 9.024, 24.526], [1.937, 10.46, 22.991], [5.436, 3.771, 24.515], [7.411, 4.069, 20.096], [5.442, 4.571, 16.983], [0.462, 3.089, 19.372], [0.018, 0.521, 18.596], [1.937, 1.333, 24.459], [8.937, 10.461, 22.992], [6.824, 7.267, 20.554], [1.942, 5.214, 22.992], [3.214, 2.376, 18.113], [8.935, 1.33, 24.465], [4.759, 10.242, 18.385], [6.398, 6.89, 18.661], [1.805, 7.505, 17.625], [6.752, 7.309, 12.491], [8.594, 2.569, 20.576], [6.508, 2.498, 19.071], [0.435, 8.876, 13.271], [2.437, 7.157, 13.463], [3.393, 2.573, 15.467], [6.142, 10.382, 17.378], [1.904, 0.97, 16.924], [3.772, 10.298, 15.673], [4.166, 1.442, 13.868], [9.511, 7.463, 15.156], [4.28, 8.202, 14.164], [2.303, 9.615, 17.958], [2.5, 5.276, 15.437], [10.3, 5.4, 15.965], [6.845, 3.671, 14.942], [10.015, 7.884, 11.245], [9.846, 8.488, 17.111], [8.372, 7.732, 12.972], [2.871, 5.426, 12.248], [4.114, 7.572, 16.629], [1.243, 3.497, 16.698], [6.056, 9.042, 16.175]]}, "structure_after_r2SCAN": {"cell_angstrom": [10.5, 10.5, 30.0], "elements": "O Si O Si O O Si Si O Si O Si O O O O Si O O O O Si Si O O O Si O O O O O Si O O O O Si O O O O Si O O Si Si Si O O O Si O O Si O O O O O O Si Si O O O O O Si Si Si Si O O O O O Hf O Hf O Hf O O O O Hf O O O Hf O O O Hf Hf O O O O O Hf O O O Hf O O O O O Hf Hf Hf Hf Hf Hf O O Hf O O O O Hf Hf O Hf O O Hf O Hf O O O O Hf Hf Hf O O O O Th Ge O O O Th O Ge Th O Th Th O O O O O Th O O O O O O", "tags": "110001111000001110101000011001101010100010010100000011001001111111111100121211121111221212211211111221221222122112122122212212122222111122121211111111111111111111111111", "positions_angstrom": [[2.509, 0.1, 13.137], [6.823, 2.244, 11.394], [5.775, 4.204, 5.735], [0.482, 7.724, 6.378], [7.397, 4.171, 7.745], [2.516, 3.604, 10.136], [5.554, 10.053, 11.11], [4.292, 8.794, 15.58], [6.48, 3.556, 12.249], [7.151, 4.893, 6.298], [1.87, 5.605, 8.614], [2.647, 4.184, 8.624], [4.549, 8.046, 6.636], [10.038, 4.964, 7.61], [6.867, 2.584, 9.825], [8.526, 4.775, 13.345], [5.169, 6.243, 10.081], [0.224, 9.252, 5.834], [8.035, 7.969, 10.11], [6.677, 8.81, 7.749], [6.025, 1.282, 16.229], [1.114, 0.074, 6.286], [10.056, 5.0, 5.978], [2.691, 8.866, 8.539], [0.391, 0.531, 7.655], [0.071, 6.128, 12.777], [3.395, 4.183, 11.389], [0.072, 7.45, 7.954], [1.223, 1.496, 5.505], [10.217, 6.044, 10.108], [0.184, 1.002, 12.385], [8.544, 4.627, 5.474], [3.09, 8.634, 10.104], [0.797, 4.043, 5.498], [3.73, 2.992, 12.409], [3.434, 2.932, 5.789], [6.638, 10.143, 9.918], [5.918, 7.465, 7.267], [4.088, 4.281, 7.888], [10.306, 6.548, 5.496], [0.498, 3.826, 13.921], [8.363, 1.619, 7.84], [0.286, 5.98, 8.634], [10.051, 3.489, 11.56], [2.669, 10.062, 6.34], [6.93, 4.479, 13.519], [9.507, 0.617, 8.462], [7.537, 9.067, 9.095], [5.611, 6.534, 8.559], [2.092, 7.518, 6.326], [8.942, 9.605, 8.567], [4.738, 3.371, 6.692], [8.229, 1.625, 11.877], [9.897, 1.25, 9.922], [7.131, 2.637, 8.229], [1.788, 3.089, 7.752], [5.892, 8.936, 12.236], [5.706, 2.26, 7.462], [6.842, 6.506, 6.33], [6.152, 5.948, 13.564], [5.71, 1.057, 11.797], [9.773, 1.875, 11.419], [0.895, 4.488, 15.338], [6.433, 6.42, 11.047], [4.627, 4.789, 10.472], [4.037, 7.353, 10.403], [4.039, 9.896, 10.571], [1.78, 8.368, 11.006], [0.918, 10.511, 13.455], [10.051, 4.55, 12.808], [1.808, 2.898, 6.114], [3.081, 8.616, 6.974], [1.158, 7.643, 15.269], [1.573, 9.046, 24.401], [5.114, 0.236, 20.769], [5.073, 9.044, 24.397], [7.783, 4.507, 18.16], [10.119, 6.608, 20.275], [-0.055, 5.868, 18.472], [3.324, 2.646, 23.963], [2.976, 5.537, 18.35], [3.244, 3.979, 17.014], [8.739, 2.707, 16.67], [0.657, 0.447, 14.981], [3.326, 4.116, 22.572], [6.825, 4.115, 22.581], [5.749, 6.514, 16.757], [1.582, 6.603, 24.346], [4.835, 8.172, 20.546], [-0.177, 4.119, 22.585], [6.823, 2.642, 23.968], [2.668, 7.884, 19.602], [7.24, 10.29, 18.414], [8.573, 6.602, 24.353], [3.368, 6.217, 20.225], [6.849, 3.066, 16.766], [1.634, 0.267, 20.65], [5.336, 5.332, 20.669], [1.512, 5.657, 20.785], [1.577, 3.795, 24.393], [6.827, 1.39, 22.382], [3.402, 9.762, 19.837], [3.332, 6.644, 22.387], [-0.184, 1.393, 22.387], [8.336, 7.952, 20.032], [5.076, 5.233, 22.869], [-0.179, 9.364, 22.588], [6.826, 6.642, 22.391], [8.414, 5.436, 20.73], [3.322, 9.364, 22.581], [8.571, 3.793, 24.401], [6.856, 1.024, 20.144], [-0.114, 1.429, 20.248], [3.325, 7.895, 23.974], [9.179, 9.344, 18.741], [-0.177, 7.898, 23.981], [8.573, 5.234, 22.877], [8.7, 0.105, 20.634], [5.075, 1.35, 24.333], [6.824, 7.894, 23.977], [3.322, 1.389, 22.382], [0.227, 8.294, 19.467], [6.826, 9.362, 22.583], [5.075, 6.6, 24.347], [9.794, 4.052, 17.75], [-0.178, 2.646, 23.971], [7.465, 6.652, 15.885], [5.074, 10.478, 22.864], [-0.175, 6.645, 22.396], [8.571, 9.045, 24.405], [1.572, 10.481, 22.87], [5.071, 3.792, 24.394], [7.058, 4.098, 19.932], [5.215, 4.563, 16.864], [0.102, 3.094, 19.254], [-0.233, 0.513, 18.477], [1.572, 1.354, 24.338], [8.572, 10.482, 22.871], [6.514, 7.273, 20.435], [1.576, 5.235, 22.871], [2.989, 2.418, 18.086], [8.57, 1.351, 24.344], [4.533, 10.273, 18.276], [6.184, 6.764, 18.561], [1.562, 7.509, 17.566], [6.615, 7.327, 12.496], [8.197, 2.604, 20.48], [6.197, 2.497, 18.886], [0.305, 8.989, 13.161], [2.3, 7.184, 13.391], [3.198, 2.531, 15.444], [5.889, 10.388, 17.252], [1.727, 0.99, 16.889], [3.599, 10.238, 15.616], [4.118, 1.439, 13.896], [9.323, 7.434, 15.064], [4.212, 8.088, 14.133], [2.124, 9.638, 17.999], [2.325, 5.243, 15.38], [10.131, 5.378, 15.861], [6.598, 3.62, 14.821], [9.946, 7.913, 11.199], [9.618, 8.511, 16.991], [8.243, 7.765, 12.928], [2.769, 5.419, 12.221], [3.894, 7.577, 16.611], [1.017, 3.453, 16.609], [5.882, 8.994, 16.107]]}, "run_times": ["melt and quench of 2 cells with the learned potential PET-MAD, 64 runs (168 atoms): 3,576 to 6,918 s each on 4 vCPUs (AMD EPYC, Intel Xeon).", "r²SCAN relaxation, 127 runs (168 atoms): 183 to 1,219 s each on 16 vCPUs (AMD EPYC, Intel Xeon).", "HSE06 single point, 4 runs (168 atoms): 518 to 1,259 s each on 16 vCPUs (AMD EPYC, Intel Xeon)."]}